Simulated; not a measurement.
{"formula": "TbNi2Sb2", "space_group": "P4/nmm", "property": "plasma frequency and Fermi velocity", "method": {"name": "r²SCAN", "program": "Our DFT code and BoltzTraP2 26.3.1", "known_error": "In our tests on 28 metals, its plasma frequencies missed the measured ones by 13% in the median and were mostly too high, most of all in the magnets Fe and FeSn, at 1.7 and 2.6 times the measured."}, "notes": ["BoltzTraP2 interpolated the bands from 1680 irreducible k-points. The sums over the Fermi surface are at 300 K, without spin–orbit coupling. The plasma frequency is Drude's, unscreened. All electrons are taken to have one mean free path λ, which isn't calculated. Correlations that make electrons heavier are left out.", "The remaining notes are on the crystal's structure and ground state.", "Tb is calculated as trivalent, with its 4f electrons held in the core, so their moment and levels are left out. Its PAW file is pslibrary's, regenerated with an added f projector that was set by agreement with VASP.", "The ground state's values with spin–orbit coupling are our DFT code's without it, plus the changes that VASP finds in r²SCAN, since our DFT code can't add it with our PAW files that hold 4f electrons in the core."], "caution": "The crystal's structure or ground state is in some doubt; see the notes after the results.", "values": {"plasma_frequency_eV": 3.84, "rms_fermi_velocity_1e5_m_per_s": 5.38, "resistivity_times_mean_free_path_1e-16_ohm_m2": 19.2, "lowest_plasma_frequency_eV": 3.36, "highest_plasma_frequency_eV": 4.05, "resistivity_times_mean_free_path_along_best_axis_1e-16_ohm_m2": 16.6, "resistivity_times_mean_free_path_along_worst_axis_1e-16_ohm_m2": 27.8}, "structure": {"origin_choice": 2, "cell": {"a": 4.4, "c": 9.896}, "sites": [["Tb", "2c", 0.25, 0.25, 0.2348], ["Ni", "2a", 0.75, 0.25, 0], ["Ni", "2c", 0.25, 0.25, 0.6255], ["Sb", "2b", 0.75, 0.25, 0.5], ["Sb", "2c", 0.25, 0.25, 0.8735]], "relaxed_in": "r²SCAN", "starting_structure": "a calculated one from the Materials Project"}, "ground_state": {"method": "r²SCAN", "program": "our DFT code", "energy_above_hull_meV_per_atom": 89, "magnetic_order_without_4f_moments": "none"}, "repeats": [{"of": "a sum over the Fermi surface", "report": ["Fermi surface at 300 K, on the structure that our DFT code relaxed, by BoltzTraP2 on VASP's bands in r²SCAN without spin–orbit coupling.", "The plasma frequency is 4.07 eV in the ab plane and 3.40 along c, with a root mean square of 3.86. The root-mean-square velocity is 5.40 × 10⁵ m/s. On its own k-mesh and at 300 K, this sum has 0.37 states per eV and atom at the Fermi level.", "With one mean free path for all electrons, the resistivity times that path is 16.5 × 10⁻¹⁶ Ω m² in the ab plane and 27.3 along c, with a harmonic mean of 19.0.", "Each run chooses its own uniform k-mesh, which here has 63,504 points, so part of any difference from another run may be the mesh's.", "The f projector that our DFT code uses for Tb was set by agreement with VASP, so the two codes aren't wholly independent here."], "run_times": {"this_calculation": ["BoltzTraP2, band interpolation and Boltzmann transport, 5 runs (10 atoms, 7 bands): from 4 s (50 irreducible k-points) to 25 s (1,680 irreducible k-points) on 4 vCPUs, summing to 49 s.", "BoltzTraP2, band interpolation and Boltzmann transport (10 atoms, 7 bands, 4,609 irreducible k-points): 2.5 min on 32 vCPUs (AMD EPYC)."]}}], "notes_on_the_results": {"notes": ["The plasma frequency is 4.05 eV in the ab plane and 3.36 along c, with a root mean square of 3.84. On their own k-mesh, these sums have 0.37 states per eV and atom at the Fermi level.", "The resistivity times λ is 16.6 × 10⁻¹⁶ Ω m² in the ab plane and 27.8 along c, with a harmonic mean of 19.2.", "The remaining notes are on the crystal's structure and ground state.", "Learned potentials relaxed some other structures of this formula and put them higher, and DFT didn't calculate them, so one may still be lower."]}, "run_times": {"this_property": ["Our DFT code, r²SCAN single point with band energies (10 atoms, 256 k-points, bands at 50 k-points): 19 s on 4 vCPUs (AMD EPYC).", "Our DFT code, r²SCAN single point with band energies, 9 runs (10 atoms, 256 k-points): from 14 s (bands at 126 k-points) to 34 s (bands at 840 k-points) on 16 vCPUs (AMD EPYC), summing to 3.3 min.", "BoltzTraP2, band interpolation and Boltzmann transport, 5 runs (10 atoms, 7 bands): from 4 s (50 irreducible k-points) to 26 s (1,680 irreducible k-points) on 4 vCPUs, summing to 50 s.", "Together these used 58 vCPU-minutes."]}}